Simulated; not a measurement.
{"formula": "Y3InO6", "space_group": "R-3", "property": "point defect", "of": {"defect": "In vacancy", "site": ["In", "3b", 0, 0, 0.5]}, "method": {"name": "r²SCAN supercell at one k-point, searched from several starting structures in PBEsol, corrected for its size, and set against HSE06's band edges", "program": "VASP 6.6.1, with our DFT code for the band edges and the permittivity, and pydefect 0.10.1 for the correction", "known_error": "This sort of defect wasn't checked systematically, but donors' levels deeper than 0.1 eV were 0.4 eV from measured ones on average, and anion vacancies' 0.6 eV, and localised holes were up to 0.8 eV too deep; formation energies were 0.5 eV off for Schottky and Frenkel pairs, nearly all in halides, and a like calculation of neutral oxygen vacancies was 0.8 eV off."}, "notes": ["At a charge of −1 or above, the vacancy's holes can bond the anions around it in many ways. So further starting structures brought those anions together, or moved one towards the empty site. The most promising new structures, if any, were also relaxed in r²SCAN, and count where it finds them clearly lower. A still lower one isn't ruled out.", "The remaining notes are on the crystal's structure and ground state.", "The gap in r²SCAN is typically 20 to 30% too narrow, by our tests."], "caution": "Some of these results are doubtful; see the notes after them.", "structure": {"cell": {"a": 9.52, "c": 11.063}, "sites": [["Y", "18f", 0.0407, 0.2665, 0.2065], ["In", "3a", 0, 0, 0], ["In", "3b", 0, 0, 0.5], ["O", "18f", 0.0267, 0.2136, 0.4028], ["O", "18f", 0.028, 0.1872, 0.8752]], "relaxed_in": "r²SCAN", "starting_structure": "a calculated one from the Alexandria database"}, "values": {"host_band_gap_eV": 5.2, "stable_charges": null, "transition_levels": [{"charges": "-1/-2", "above_valence_band_eV": null, "below_conduction_band_eV": null}, {"charges": "-2/-3", "above_valence_band_eV": 1.95, "below_conduction_band_eV": 3.25, "kind": "hole localised at the defect"}], "formation_energy_with_fermi_level_at_valence_band_top_eV": {"+3": 4.58, "+2": 4.82, "+1": 5.65, "0": 6.59, "-1": null, "-2": 9.12, "-3": 11.06}, "formation_energy_with_fermi_level_in_mid_gap_eV": 3.26, "growth_for_these_energies": {"favours_the_defect": "most", "chemical_potentials_from_elements_at_0_K_eV": {"In": -2.98}, "in_equilibrium_with": ["the phases into which the crystal would decompose, in its place", "O₂ gas at 1000 K and 1 bar", "solid In₂O₃ from the Materials Project"]}, "opposite_growth": {"chemical_potentials_from_elements_at_0_K_eV": {"In": -0.03}, "in_equilibrium_with": ["the phases into which the crystal would decompose, in its place", "solid In₂O₃ from the Materials Project", "solid InO from Alexandria"], "adds_to_formation_energy_eV": 2.95}, "unpaired_electrons": {"-2": 1, "-3": 0}, "capture_of_a_carrier": {"charge_before": -2, "captures": "electron", "zero_phonon_line_eV": 3.25, "relaxation_energy_eV": 1.13, "mean_phonon_energy_meV": 48, "huang_rhys_factor": 23.4, "classical_barrier_to_nonradiative_capture_eV": 0.99, "emission_peak_if_radiative_eV": 2.12, "emission_width_at_300_K_eV": 0.64}}, "ground_state": {"method": "r²SCAN", "program": "our DFT code", "energy_above_hull_meV_per_atom": 9, "magnetic_order": "none"}, "notes_on_the_results": {"notes": ["Charges from +3 to −3 were calculated, in a supercell of 60 atoms whose images lie 9.5 Å apart. There, at one mean-value k-point, away from Γ, VASP relaxed 48 defect structures with PBEsol, and then, with r²SCAN, the best at each charge that the defect held. A relaxation stops, often at its first step in the second functional, once it is predicted to gain under 4 meV more in the first or 8 meV in the second, and that gain is counted. One that runs out of steps may have up to 50 meV left. The size correction (after Kumagai and Oba) uses a static permittivity of 10.5 to 12.1 by axis. Of two sites it is on the one that is lowest at a charge of −3, by 0.02 eV in PBEsol. Its other charges were started only there, and on another site its levels may differ.", "Aligned by the mean electrostatic potential, HSE06's valence-band top lies 0.73 eV below r²SCAN's, and its conduction-band bottom 0.24 eV above r²SCAN's, whose gap is 4.23 eV with the supercell's settings. Unless it is said below, a deep level stays put while those edges move, so its depth changes by that edge's shift.", "The level (−1/−2) isn't given: a further hole may well be held like the one before it, but this method can't show how deeply. At the level (−2/−3) the hole is localised on a single O (one with 3 Y neighbours). Its energy is taken from the orbital that it empties, in the distorted cell with that orbital filled, since r²SCAN would spread it out, and moves with the valence-band top from r²SCAN to HSE06.", "At a charge of −3, its 6 nearest O (at first 2.20 Å away) move about 0.3 Å outwards. At a charge of 0, with one unpaired electron and 89% of the atoms' spin on two O, one O atom nearby moves 1.9 Å, and then has 1 O at 1.37 Å. At a charge of +1, one O atom nearby moves 1.6 Å towards the site, and then has 2 O at 1.47 Å. At a charge of +2, with one unpaired electron and 53% of the atoms' spin on two O, one O atom nearby moves 1.9 Å, into the empty site, and then has 2 O at 1.43 to 1.47 Å. At a charge of +3, with two unpaired electrons and 73% of the atoms' spin on three O, one O atom nearby moves 1.6 Å towards the site, and then has 2 O at 1.45 Å. At a charge of −2 the defect has the localised hole. 72% of its orbital is on one O, with 7% on another O nearby. The first O's 3 bonds to Y, of 2.09 to 2.25 Å, lengthen by between 0.11 and 0.17 Å.", "These energies put the crystal 9 meV per atom above its competing phases of other formulas, which is within the functional's error, so it is taken as level with them, which narrows the chemical potentials' range or fixes them.", "At a charge of −2 the defect can capture an electron from the conduction-band bottom, which frees 3.25 eV. The atoms then move, by 2.4 amu^½ Å in mass-weighted distance, and give 1.13 eV to phonons, so the emission peaks at 2.12 eV. Of that relaxation, 0.40 eV is the correction for the cell's size, mostly for the ions' polarisation beyond it. The motion and its forces are only those within the cell. By the forces that set off that motion, the phonons' mean energy is 48 meV, and so the Huang–Rhys factor is 23. That makes the band 0.55 eV wide at half its height in the cold, and 0.64 eV at 300 K. The two states' parabolas cross 0.99 eV up, which is the classical barrier to capture without light. Any error in HSE06's gap passes into these energies. Stiff modes rule the phonons' mean energy, so the Huang–Rhys factor is a lower bound. The electron is taken from its band's edge, though by this method it first traps itself in this crystal, by perhaps 0.18 eV, which would lower the zero-phonon line by as much. In our tests in GaN, this method's emission peaks were 0.15 to 0.9 eV too low.", "These further numbers aren't settled. A state at a charge of −1 isn't counted, since this method can't put a further, loosely held hole on the same footing as the trapped first one. If it is counted, then by r²SCAN's own states, at +3, +2, +1, 0, −1, −2 and −3, without the trapped one, (0/−1) lies 1.41 eV above the valence-band top, and (−1/−2) lies 1.43 eV above the valence-band top.", "With the Fermi level at the valence-band top, Y on In's site and a distant vacancy of Y together cost 1.1 eV less, so there this vacancy may turn into such a pair. By this method a hole also traps itself in the perfect crystal, by 0.44 eV, so no more than the rest of its depth binds it to the defect. Whether a charge more positive than −1 is stable isn't known, since that turns on an energy that this method can't give.", "These numbers aren't settled, and are only for information. The charges that came out stable are +3, +2, +1, 0, −2 and −3. With the Fermi level at the valence-band top, the formation energy came out at 8.87 eV or less at a charge of −1. A bound isn't a run's energy, but that of the next charge with a weakly bound carrier added. Counted from the valence-band top, the runs put the level (+3/+2) at 0.24 eV, the level (+2/+1) at 0.83 eV, the level (+1/0) at 0.94 eV and the level (0/−2) at 1.26 eV.", "O₂ is taken as no richer than at 1000 K and 1 bar, and all else is at 0 K. With the Fermi level less than 1.51 eV below the conduction-band bottom its energy is below zero, so it would form until it had pushed the Fermi level back.", "The size correction reaches 2.4 eV, so the energy at a charge of −3 is less sure. Each charge's spin was chosen at a k-point that splits degenerate levels, and in PBEsol unless another came close there, so a higher one may be the true one. Only the nearest neighbours are listed, so longer bonds may be left out. HSE06 often makes so wide a gap too narrow, by a few tenths of an eV or, in the widest, by over 2 eV, so levels may lie further from one edge or both than is given, and one just inside the true gap may be missed. The edges' error also passes into the formation energies of charged states, and of those with a shallow or localised carrier.", "The remaining notes are on the crystal's structure and ground state.", "Learned potentials relaxed some other structures of this formula and put them higher, and DFT didn't calculate them, so one may still be lower."]}, "run_times": {"this_property": ["Our DFT code, r²SCAN single point (20 atoms, 32 k-points): 5 s on 4 vCPUs (AMD EPYC 9R45).", "Our DFT code, HSE06 single point with band energies (20 atoms, 3×3×3 k-mesh, bands at 2 k-points): 82 s on 16 vCPUs (AMD EPYC).", "Our DFT code, r²SCAN single point with band energies (20 atoms, 81 k-points, bands at 4 k-points): 15 s on 4 vCPUs (Intel Xeon Platinum 8259CL).", "Our DFT code, r²SCAN DFPT Γ-point phonons, permittivity and Born charges with their ground state (20 atoms, 32 k-points, further k-points of its own for the field's response): 24 s on 16 vCPUs (AMD EPYC).", "pydefect, finite-size charge corrections, 59 runs: 2 to 3 s each on 4 vCPUs, summing to 2.1 min.", "Its runs, timed or not, include those on the perfect crystal, and any on an element, but not those behind its hull of competing phases."]}}